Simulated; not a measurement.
{"formula": "Y2Si9B36C", "space_group": "Cm", "property": "electric field gradients and quadrupole couplings", "method": {"name": "r²SCAN", "program": "dft", "known_error": "In our tests on 74 crystals, 83 quadrupole couplings of various elements lay typically 10% from the measured ones, and within 25% four times in five, though small ones can be far off."}, "notes": ["The gradients are for atoms at rest. Vzz is the tensor's principal value of largest size. A coupling is the size of eQVzz/h, for the isotope's tabulated quadrupole moment Q (Stone, IAEA, INDC(NDS)-0833, 2021). A site's number counts its element's sites in the structure's order.", "The remaining notes are on the crystal's structure and ground state.", "In an intermetallic compound, boride, carbide or silicide of a transition metal, the gap in r²SCAN can be too wide as well as too narrow."], "caution": "Some of these results are doubtful; see the notes after them.", "values": {"sites": {"Y": {"Vzz_1e21_V_per_m2": 5.26, "asymmetry": 0.29}, "Si1": {"Vzz_1e21_V_per_m2": 3.42, "asymmetry": 0.75}, "Si2": {"Vzz_1e21_V_per_m2": 1.31, "asymmetry": 0.07}, "Si3": {"Vzz_1e21_V_per_m2": 1.26, "asymmetry": 0.15}, "Si4": {"Vzz_1e21_V_per_m2": 3.56, "asymmetry": 0.62}, "Si5": {"Vzz_1e21_V_per_m2": -0.32, "asymmetry": 0.71}, "Si6": {"Vzz_1e21_V_per_m2": -4.14, "asymmetry": 0.85}, "Si7": {"Vzz_1e21_V_per_m2": -4.04, "asymmetry": 0.88}, "B1": {"Vzz_1e21_V_per_m2": 0.56, "asymmetry": 0.16, "Vzz_axis": "along b", "isotope": "11B", "quadrupole_coupling_size_MHz": 0.552, "highest_NQR_line_MHz": 0.277}, "B2": {"Vzz_1e21_V_per_m2": -1.17, "asymmetry": 0.23, "Vzz_axis": "towards a neighbouring C", "isotope": "11B", "quadrupole_coupling_size_MHz": 1.15, "highest_NQR_line_MHz": 0.58}, "B3": {"Vzz_1e21_V_per_m2": -1.62, "asymmetry": 0.08, "Vzz_axis": "towards a neighbouring Si", "isotope": "11B", "quadrupole_coupling_size_MHz": 1.59, "highest_NQR_line_MHz": 0.797}, "B4": {"Vzz_1e21_V_per_m2": -0.4, "asymmetry": 0.15, "Vzz_axis": "at 61° to its shortest bond (to B)", "isotope": "11B", "quadrupole_coupling_size_MHz": 0.395, "highest_NQR_line_MHz": 0.198}, "B5": {"Vzz_1e21_V_per_m2": 0.36, "asymmetry": 0.87, "Vzz_axis": "at 76° to its shortest bond (to B)", "isotope": "11B", "quadrupole_coupling_size_MHz": 0.356, "highest_NQR_line_MHz": 0.199}, "B6": {"Vzz_1e21_V_per_m2": -1.35, "asymmetry": 0.18, "Vzz_axis": "towards a neighbouring B", "isotope": "11B", "quadrupole_coupling_size_MHz": 1.33, "highest_NQR_line_MHz": 0.668}, "B7": {"Vzz_1e21_V_per_m2": -0.92, "asymmetry": 0.44, "Vzz_axis": "towards a neighbouring B", "isotope": "11B", "quadrupole_coupling_size_MHz": 0.902, "highest_NQR_line_MHz": 0.466}, "B8": {"Vzz_1e21_V_per_m2": -0.6, "asymmetry": 0.12, "Vzz_axis": "at 57° to its shortest bond (to B)", "isotope": "11B", "quadrupole_coupling_size_MHz": 0.588, "highest_NQR_line_MHz": 0.295}, "B9": {"Vzz_1e21_V_per_m2": -1.0, "asymmetry": 0.35, "Vzz_axis": "towards a neighbouring C", "isotope": "11B", "quadrupole_coupling_size_MHz": 0.98, "highest_NQR_line_MHz": 0.5}, "B10": {"Vzz_1e21_V_per_m2": -0.53, "asymmetry": 0.79, "Vzz_axis": "at 54° to its shortest bond (to B)", "isotope": "11B", "quadrupole_coupling_size_MHz": 0.523, "highest_NQR_line_MHz": 0.287}, "B11": {"Vzz_1e21_V_per_m2": -1.09, "asymmetry": 0.37, "Vzz_axis": "towards a neighbouring B", "isotope": "11B", "quadrupole_coupling_size_MHz": 1.07, "highest_NQR_line_MHz": 0.547}, "B12": {"Vzz_1e21_V_per_m2": 0.66, "asymmetry": 0.68, "Vzz_axis": "at 73° to its shortest bond (to B)", "isotope": "11B", "quadrupole_coupling_size_MHz": 0.651, "highest_NQR_line_MHz": 0.35}, "B13": {"Vzz_1e21_V_per_m2": -0.59, "asymmetry": 0.84, "Vzz_axis": "at 50° to its shortest bond (to B)", "isotope": "11B", "quadrupole_coupling_size_MHz": 0.584, "highest_NQR_line_MHz": 0.324}, "B14": {"Vzz_1e21_V_per_m2": -0.9, "asymmetry": 0.2, "Vzz_axis": "towards a neighbouring B", "isotope": "11B", "quadrupole_coupling_size_MHz": 0.88, "highest_NQR_line_MHz": 0.443}, "B15": {"Vzz_1e21_V_per_m2": 0.58, "asymmetry": 0.78, "Vzz_axis": "at 80° to its shortest bond (to B)", "isotope": "11B", "quadrupole_coupling_size_MHz": 0.567, "highest_NQR_line_MHz": 0.311}, "B16": {"Vzz_1e21_V_per_m2": -1.44, "asymmetry": 0.13, "Vzz_axis": "at 56° to its shortest bond (to B)", "isotope": "11B", "quadrupole_coupling_size_MHz": 1.42, "highest_NQR_line_MHz": 0.711}, "B17": {"Vzz_1e21_V_per_m2": 0.61, "asymmetry": 0.73, "Vzz_axis": "at 89° to its shortest bond (to B)", "isotope": "11B", "quadrupole_coupling_size_MHz": 0.597, "highest_NQR_line_MHz": 0.324}, "B18": {"Vzz_1e21_V_per_m2": -0.74, "asymmetry": 0.17, "Vzz_axis": "at 15° to its shortest bond (to B)", "isotope": "11B", "quadrupole_coupling_size_MHz": 0.726, "highest_NQR_line_MHz": 0.365}, "B19": {"Vzz_1e21_V_per_m2": -1.52, "asymmetry": 0.28, "Vzz_axis": "along b (towards a neighbouring B)", "isotope": "11B", "quadrupole_coupling_size_MHz": 1.49, "highest_NQR_line_MHz": 0.755}, "B20": {"Vzz_1e21_V_per_m2": 0.25, "asymmetry": 0.86, "Vzz_axis": "at 53° to its shortest bond (to B)", "isotope": "11B", "quadrupole_coupling_size_MHz": 0.244, "highest_NQR_line_MHz": 0.136}, "C": {"Vzz_1e21_V_per_m2": -0.89, "asymmetry": 0.07}}}, "structure": {"cell": {"a": 12.477, "b": 10.099, "c": 7.993, "beta": 105.43}, "sites": [["Y", "4b", 0.0007, 0.2492, -0.0008], ["Si", "2a", 0.0134, 0, 0.8352], ["Si", "2a", 0.1779, 0, 0.0724], ["Si", "2a", 0.3191, 0, 0.9275], ["Si", "2a", 0.4868, 0, 0.1583], ["Si", "2a", 0.7955, 0, 0.4554], ["Si", "4b", 0.2121, 0.1946, 0.2446], ["Si", "4b", 0.2899, 0.1934, 0.7529], ["B", "2a", 0.6249, 0, 0.0536], ["B", "2a", 0.7328, 0, 0.7726], ["B", "2a", 0.7562, 0, 0.203], ["B", "2a", 0.872, 0, 0.9332], ["B", "4b", 0.0151, 0.1571, 0.6743], ["B", "4b", 0.0385, 0.0866, 0.4789], ["B", "4b", 0.0541, 0.3251, 0.6985], ["B", "4b", 0.0931, 0.2209, 0.376], ["B", "4b", 0.1035, 0.3709, 0.5159], ["B", "4b", 0.1328, 0.2069, 0.6053], ["B", "4b", 0.1397, 0.41, 0.8698], ["B", "4b", 0.215, 0.3552, 0.0794], ["B", "4b", 0.2833, 0.3567, 0.9081], ["B", "4b", 0.358, 0.4099, 0.1237], ["B", "4b", 0.3708, 0.1996, 0.3929], ["B", "4b", 0.4021, 0.3546, 0.4929], ["B", "4b", 0.4108, 0.214, 0.6248], ["B", "4b", 0.4472, 0.3216, 0.3019], ["B", "4b", 0.4631, 0.0837, 0.5218], ["B", "4b", 0.4901, 0.1515, 0.3272], ["C", "2a", 0.6836, 0, 0.564]], "relaxed_in": "r²SCAN", "starting_structure": "a guess, made by putting other elements into another crystal's structure, and relaxing or resizing it with learned potentials"}, "ground_state": {"method": "r²SCAN", "program": "dft", "energy_above_hull_meV_per_atom": 0, "magnetic_order": "none"}, "notes_on_the_results": {"notes": ["By Löwdin's projections, B16's p orbital along the axis of Vzz holds 1.01 electrons, and the two across it 0.74 each on average; B19's p orbital along the axis of Vzz holds 0.93 electrons, and the two across it 0.71 each on average; B3's p orbital along the axis of Vzz holds 1.02 electrons, and the two across it 0.73 each on average. These counts move charge from anions to cations, so they compare only between sites with like neighbours, and to about 0.03 electron. In our tests such counts followed large changes of a gradient, but not always those of about 10%.", "Where the asymmetry is near 1, Vzz's sign and axis say little."]}, "run_times": {"this_property": ["r²SCAN single point with electric field gradients (48 atoms, 90 k-points): 18 s on 16 vCPUs (AMD EPYC).", "r²SCAN single point (48 atoms, 90 k-points): 21 s on 16 vCPUs (AMD EPYC).", "Together these used 10 vCPU-minutes."]}}